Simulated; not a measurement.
{"formula": "MgIn2", "space_group": "Cmcm", "property": "Bader charges", "method": {"name": "r²SCAN, with Bader's analysis of the density", "program": "our DFT code", "known_error": "In our tests on over 100 crystals, our DFT code's and VASP's mean charges of an element differed by 0.01 e in the median, and by about 0.3 e at most, in perchlorates, where our DFT code's match a calculation with all the electrons."}, "notes": ["Sites are numbered by element in the order of the structure's list, and are given only where an element's atoms differ by 0.05 e or more.", "A Bader charge is not an oxidation state: in a salt it's usually smaller, and in an alloy it also counts how the atoms share the space.", "Our own script averages the atoms' charges, and gives any maximum of the density on a bond between two like atoms of a non-metal or metalloid to those atoms.", "Electrons between the atoms, as in an electride, count as an atom's unless the density has a maximum there."], "caution": "The crystal's structure or ground state is in some doubt; see the notes after the results.", "structure": {"cell": {"a": 3.529, "b": 15.797, "c": 5.224}, "sites": [["Mg", "4c", 0, 0.1068, 0.25], ["In", "4c", 0, 0.4419, 0.25], ["In", "4c", 0, 0.7724, 0.25]], "relaxed_in": "r²SCAN", "starting_structure": "a calculated one from the Alexandria database"}, "values": {"mean_charges_e": {"Mg": 1.39, "In": -0.69}, "charges_of_unlike_sites_e": {"In1": -0.86, "In2": -0.52}, "mean_basin_volumes_Å3": {"Mg": 8.9, "In": 31.9}}, "ground_state": {"method": "r²SCAN", "program": "our DFT code", "energy_above_hull_meV_per_atom": 49, "magnetic_order": "none"}, "notes_on_the_results": {"notes": ["The remaining notes are on the crystal's structure and ground state.", "Another structure of this formula, one built by analogy with a form of MgAl₂, in space group I4_1/amd, lies 31 meV per atom below the crystal."]}, "run_times": {"this_property": ["Our DFT code, r²SCAN single point with Bader charges (6 atoms, 630 k-points): 39 s on 4 vCPUs (Intel Xeon)."]}}